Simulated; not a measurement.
{"formula": "Ca2CuAg", "space_group": "P4/mmm", "property": "Bader charges", "method": {"name": "r²SCAN, with Bader's analysis of the density", "program": "our DFT code", "known_error": "In our tests on over 100 crystals, our DFT code's and VASP's mean charges of an element differed by 0.01 e in the median, and by about 0.3 e at most, in perchlorates, where our DFT code's match a calculation with all the electrons."}, "notes": ["A Bader charge is not an oxidation state: in a salt it's usually smaller, and in an alloy it also counts how the atoms share the space.", "Our own script averages the atoms' charges, and gives any maximum of the density on a bond between two like atoms of a non-metal or metalloid to those atoms.", "Electrons between the atoms, as in an electride, count as an atom's unless the density has a maximum there."], "caution": "The crystal's structure or ground state is in some doubt; see the notes after the results.", "structure": {"cell": {"a": 3.594, "c": 7.283}, "sites": [["Ca", "2g", 0, 0, 0.2381], ["Cu", "1c", 0.5, 0.5, 0], ["Ag", "1d", 0.5, 0.5, 0.5]], "relaxed_in": "r²SCAN", "starting_structure": "a calculated one from the Alexandria database"}, "values": {"mean_charges_e": {"Ca": 1.31, "Cu": -1.36, "Ag": -1.26}, "mean_basin_volumes_Å3": {"Ca": 15.0, "Cu": 30.4, "Ag": 33.8}}, "ground_state": {"method": "r²SCAN", "program": "our DFT code", "energy_above_hull_meV_per_atom": 78, "magnetic_order": "none"}, "notes_on_the_results": {"notes": ["The remaining notes are on the crystal's structure and ground state.", "Another structure of this formula, one from the Materials Project in space group Amm2, lies 58 meV per atom below the crystal."]}, "run_times": {"this_property": ["Our DFT code, r²SCAN single point with Bader charges (4 atoms, 2,250 k-points): 32 s on 4 vCPUs (Intel Xeon)."]}}